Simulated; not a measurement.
{"formula": "Mn5Sb2", "space_group": "Ibam", "property": "relaxed structure and formation energy", "method": {"name": "r²SCAN", "program": "dft", "known_error": "On magnetic metals in our tests, it missed measured formation enthalpies by 0.08 eV per atom and volumes by 2% on average. Its competing phases and elements may have used any of our builds. Put on one zero, their energies agreed within 0.13 meV per atom in nine of ten, but about one magnetic run in fifty ended in another state."}, "notes": ["The values with spin–orbit coupling rest on a further run, with no atom moved and the spins started along c. All the others leave it out.", "The hull is built from a list of measured and predicted phases of these elements, in the same method. Most of those were relaxed by a learned potential and then loosely by DFT, which in a few left the potential's cell as it was.", "In our tests the cohesive energies of 22 transition metals missed by 0.4 eV per atom on average, and a compound carries its elements' errors in proportion.", "The states at the Fermi level are averaged over about 0.1 eV.", "A label such as Mn1 counts that element's sites, in the structure's order.", "Our list of phases has no other structure of this formula, so none was compared.", "r²SCAN can give a metal moments that are too large, or that the real one lacks, and can choose the wrong order.", "r²SCAN's large moments on Mn made several metals' volumes over 5% too large in our tests."], "values": {"formation_energy_eV_per_atom": -0.096, "energy_above_hull_meV_per_atom": 53, "cohesive_energy_eV_per_atom": 3.13, "band_gap_eV": 0.0, "states_at_fermi_level_per_eV_per_atom": 0.4, "unenhanced_sommerfeld_coefficient_mJ_per_K2_per_mol_of_atoms": 0.95, "density_g_per_cm3": 7.34, "volume_Å3_per_atom": 16.75, "magnetic_order": "ferrimagnetic", "kind_of_order_is_decided_in_this_method": true, "net_moment_μB_per_formula_unit": 1.26, "formation_energy_with_spin_orbit_eV_per_atom": -0.093, "band_gap_with_spin_orbit_eV": 0.0, "states_at_fermi_level_with_spin_orbit_per_eV_per_atom": 0.41, "dimensions_of_bonding": 3, "is_polar": false, "nearest_neighbours_Å": {"Mn–Mn": 2.73, "Mn–Sb": 2.73}, "neighbours": {"Mn1": "8 Mn (2 at 2.73, 4 at 2.77 and 2 at 2.87 Å) and 4 Sb at 2.81 Å [cuboctahedron]", "Mn2": "4 Sb (2 at 2.73 and 2 at 2.77 Å) and 7 Mn at 2.73 to 2.87 Å", "Mn3": "6 Mn (2 at 2.76, 2 at 2.77 and 2 at 2.83 Å) and 4 Sb (1 at 2.82, 1 at 2.87 and 2 at 2.88 Å)", "Sb": "10 Mn at 2.73 to 2.88 Å"}, "lowest_mixture_of_other_formulas": [{"formula": "Mn3Sb", "space_group": "Cmcm", "share_of_atoms": 0.571, "formation_energy_eV_per_atom": -0.133, "structure_is_by_analogy": true}, {"formula": "Mn2Sb", "space_group": "P4/nmm", "share_of_atoms": 0.429, "formation_energy_eV_per_atom": -0.169, "structure_is_from": "the Materials Project"}], "energy_above_that_mixture_meV_per_atom": 53}, "structure": {"cell": {"a": 6.727, "b": 12.129, "c": 5.749}, "sites": [["Mn", "4a", 0, 0, 0.25], ["Mn", "8g", 0, 0.2252, 0.25], ["Mn", "8j", 0.2137, 0.387, 0], ["Sb", "8j", 0.2131, 0.6194, 0]], "relaxed_in": "r²SCAN", "before_relaxation": {"source": "a guess, made by putting other elements into another crystal's structure, and relaxing or resizing it with learned potentials", "space_group": "Ibam", "cell": {"a": 6.297, "b": 12.732, "c": 6.083}, "sites": [["Mn", "4a", 0, 0, 0.25], ["Mn", "8g", 0, 0.2242, 0.25], ["Mn", "8j", 0.2129, 0.39, 0], ["Sb", "8j", 0.2141, 0.6125, 0]]}}, "notes_on_the_results": {"notes": ["DFT reaches this structure both by itself and after a learned potential has taken the relaxation's first steps. No distortion of lower symmetry was looked for, except any that an order of spins or orbitals brings, so the crystal may be unstable against one.", "The formation energy is relative to antiferromagnetic δ-Mn (lower in r²SCAN than its usual form) and rhombohedral Sb."]}, "run_times": {"relaxation_and_ground_state": ["The learned potential PET-OMat, first guess at the structure, which DFT may not use (14 atoms): 7 s on 4 vCPUs (AMD EPYC).", "r²SCAN single point, 2 runs (14 atoms, spin-polarised): 23 s (36 k-points) and 25 s (48 k-points) on 4 vCPUs (Intel Xeon).", "r²SCAN single point, 93 runs (spin-polarised): from 7 s to 1.8 min (both of those: 14 atoms, 240 k-points, light settings) on 16 vCPUs, summing to 57 min.", "r²SCAN relaxation, 7 runs (14 atoms, spin-polarised): from 9 s (72 k-points, 2 steps) to 58 s (200 k-points, 8 steps) on 16 vCPUs, summing to 2.9 min.", "r²SCAN single point with band energies (14 atoms, 432 k-points, bands at 169 k-points, spin-polarised): 23 s on 16 vCPUs (AMD EPYC).", "r²SCAN single point with density of states (14 atoms, 75 k-points, 600-point k-mesh for the density of states, spin-polarised): 28 s on 16 vCPUs (Intel Xeon).", "r²SCAN+SOC single point with density of states (14 atoms, 75 k-points, 600-point k-mesh for the density of states): 1.8 min on 16 vCPUs (Intel Xeon).", "Together these used 17 vCPU-hours."]}}